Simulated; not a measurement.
{"formula": "CaMnAgP", "space_group": "P4/nmm", "property": "magnetic ground state among collinear orders", "method": {"name": "r²SCAN", "program": "dft", "known_error": "On metals of V to Ni other than oxides and halides in our tests, it told rightly whether a magnet has a net moment or is an antiferromagnet in 82 of 96, made strong magnets' net moments 14% too large on average, and gave moments to 13 of 22 that have no magnetic order. Its competing phases and elements may have used any of our builds. Put on one zero, their energies agreed within 0.13 meV per atom in nine of ten, but about one magnetic run in fifty ended in another state."}, "notes": ["The moments are spins alone, and a site's is that within a sphere whose radius is about 0.4 of its atom's shortest bond.", "Plain r²SCAN's moments in the antiferromagnetic metals that we tested were about right where the measured ones are large, but 1 to 2 μB too high where those are about 2 μB or less. Plain r²SCAN also gives moments, small or large, to many metals that have no magnetic order."], "caution": "Some of these results are doubtful; see the notes after them.", "values": {"magnetic_order": "antiferromagnetic", "kind_of_order_is_decided_in_this_method": true, "net_moment_μB_per_formula_unit": 0.0, "site_moments_μB": {"Mn": [3.45, -3.45]}, "list_of_orders": [{"order": "the ground state's order (spins opposed in all of the Mn–Mn pairs at 2.74 Å and all at 10.66 Å)", "energy_meV_per_magnetic_atom": -314}, {"order": "spins opposed in all of the Mn–Mn pairs at 2.74 Å and none at 10.66 Å", "energy_meV_per_magnetic_atom": -303}, {"order": "spins opposed in half of the Mn–Mn pairs at 2.74 Å and all at 10.66 Å", "energy_meV_per_magnetic_atom": -250}, {"order": "spins opposed in half of the Mn–Mn pairs at 2.74 Å and none at 10.66 Å", "energy_meV_per_magnetic_atom": -239}, {"order": "parallel spins", "energy_meV_per_magnetic_atom": 0}]}, "structure": {"origin_choice": 2, "cell": {"a": 3.875, "c": 10.659}, "sites": [["Ca", "2c", 0.25, 0.25, 0.2583], ["Mn", "2a", 0.75, 0.25, 0], ["Ag", "2b", 0.75, 0.25, 0.5], ["P", "2c", 0.25, 0.25, 0.8635]], "relaxed_in": "r²SCAN", "starting_structure": "a calculated one from the Alexandria database"}, "ground_state": {"method": "r²SCAN", "program": "dft", "energy_above_hull_meV_per_atom": 82}, "notes_on_the_results": {"notes": ["By their coarse meshes of k-points, the list's energies can be several meV off.", "Spins are opposed in all of the Mn–Mn pairs at 2.74 Å and in none at 3.88 Å.", "This is the lowest state found from 25 collinear starts. The list's distances and energies, per Mn, are from rougher runs with fewer k-points, on one structure close to the final one. With the two compared states relaxed and with the full k-points, this state lies 282 meV per Mn below parallel spins. The list leaves out further states, from −2.7 up."]}}